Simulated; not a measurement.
{"formula": "CuNiP2O7", "space_group": "P-1", "property": "band gap", "method": {"name": "HSE06, without phonons or spin–orbit coupling", "program": "dft", "known_error": "In our tests on 44 magnetic insulators of 3d metals, HSE06 missed the measured gap, mostly an edge of absorption, by 0.7 eV on average, and was usually too wide."}, "notes": ["Whether the gap is direct is judged in the zone of the magnetic cell, which is twice as large as the crystal's primitive cell and folds its bands.", "Excitations within a partly filled d shell can absorb light far below this gap.", "The remaining notes are on the crystal's structure and ground state.", "r²SCAN+U can choose the wrong magnetic order, or give one to a crystal that really has none."], "structure": {"cell": {"a": 5.338, "b": 6.327, "c": 7.381, "alpha": 81.28, "beta": 87.99, "gamma": 71.84}, "sites": [["Cu", "2i", 0.2302, 0.3418, 0.3165], ["Ni", "2i", 0.1619, 0.8413, 0.8543], ["P", "2i", 0.2731, 0.3019, 0.8772], ["P", "2i", 0.3204, 0.8108, 0.4121], ["O", "2i", 0.1006, 0.5473, 0.8213], ["O", "2i", 0.1025, 0.1494, 0.9272], ["O", "2i", 0.15, 0.0483, 0.3311], ["O", "2i", 0.1997, 0.6312, 0.3909], ["O", "2i", 0.4046, 0.8057, 0.6105], ["O", "2i", 0.4055, 0.2294, 0.6906], ["O", "2i", 0.4751, 0.2821, 0.02]], "relaxed_in": "r²SCAN+U (U = 2.4 eV on Ni)", "starting_structure": "a guess, made by putting other elements into another crystal's structure, and relaxing or resizing it with learned potentials"}, "values": {"band_gap_eV": 3.93, "gap_type": "indirect, but nearly direct", "least_direct_gap_eV": 3.96, "sizes_of_the_largest_moments_within_atomic_spheres_μB": {"Ni": 1.75, "Cu": 0.79}}, "ground_state": {"method": "r²SCAN+U", "program": "dft", "energy_above_hull_meV_per_atom": 0, "band_gap_eV": 1.73, "magnetic_order": "antiferromagnetic"}, "run_times": {"this_property": ["HSE06 single point with band energies (44 atoms, 16 k-points, bands at 6 k-points, spin-polarised): 76 s on 32 vCPUs (AMD EPYC)."]}}